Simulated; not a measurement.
{"formula": "La6ZnGe2S14", "space_group": "P3", "property": "second-order optical susceptibility", "method": {"name": "r²SCAN perturbation theory to third order, for the electrons at low frequency with the ions held", "program": "The DFT code, with our own scripts for the figures over directions", "known_error": "In our tests on 17 crystals with gaps over 1.5 eV in r²SCAN, a main entry was typically 15% from the one measured with infrared light and at worst 3 times it, in NaNO₂, and small entries were far rougher."}, "notes": ["The response has local fields but no excitons, and keeps r²SCAN's own gap, which is about 2.3 eV on its k-mesh, though a mesh can miss the band edges.", "d is half of χ⁽²⁾, in Voigt's notation with x along a and z along c. Symmetry, and Kleinman's at low frequency, gives the entries that aren't listed, and all change sign in the inverted crystal.", "A powder's d is Kurtz and Perry's root mean square over orientations, which ignores phase matching. The largest d is a size, without its sign.", "The remaining notes are on the crystal's structure and ground state.", "The gap in r²SCAN is typically 20 to 30% too narrow, by our tests."], "structure": {"cell": {"a": 10.365, "c": 5.853}, "sites": [["La", "3d", 0.125, 0.3547, 0], ["La", "3d", 0.357, 0.2301, 0.4952], ["Zn", "1a", 0, 0, 0.7433], ["Ge", "1b", "1/3", "2/3", 0.4188], ["Ge", "1c", "2/3", "1/3", 0.91], ["S", "1b", "1/3", "2/3", 0.7905], ["S", "1c", "2/3", "1/3", 0.2827], ["S", "3d", 0.0868, 0.2418, 0.5277], ["S", "3d", 0.1082, 0.5868, 0.2696], ["S", "3d", 0.2442, 0.159, 1.0015], ["S", "3d", 0.522, 0.1077, 0.7632]], "relaxed_in": "r²SCAN", "starting_structure": "a guess, made by putting other elements into another crystal's structure, and relaxing or resizing it with learned potentials"}, "values": {"powder_d_pm_per_V": 4.35, "largest_d_with_pump_and_harmonic_polarised_alike_pm_per_V": 5.36, "light_polarised_for_that_d": "along c", "d_pm_per_V": {"d33": 5.36, "d31": -4.37, "d22": 1.48, "d11": -0.41}, "refractive_indices_for_light_polarised": {"across c": 2.553, "along c": 2.562}, "miller_ratio_pm_per_V": 0.026}, "ground_state": {"method": "r²SCAN", "program": "dft", "energy_above_hull_meV_per_atom": 0, "magnetic_order": "none"}, "notes_on_the_results": {"notes": ["Miller's ratio is the powder's d over the cube of the mean linear susceptibility. The run bounds its own numerical error at 0.01 pm/V in an entry of d."]}, "run_times": {"this_property": ["r²SCAN DFPT Raman tensors and χ⁽²⁾ with their ground state (23 atoms, 36 k-points, 45-point k-mesh for the density and further k-points of its own for the field's response): 2.6 min on 16 vCPUs (AMD EPYC)."]}}